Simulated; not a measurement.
{"formula": "NaGa2Br3", "space_group": "I4/mmm", "property": "electric field gradients and quadrupole couplings", "method": {"name": "r²SCAN+rVV10", "program": "dft", "known_error": "In our tests on 74 crystals, 83 quadrupole couplings of various elements lay typically 10% from the measured ones, and within 25% four times in five, though small ones can be far off."}, "notes": ["The gradients are for atoms at rest. Vzz is the tensor's principal value of largest size. A coupling is the size of eQVzz/h, for the isotope's tabulated quadrupole moment Q (Stone, IAEA, INDC(NDS)-0833, 2021). A site's number counts its element's sites in the structure's order.", "The remaining notes are on the crystal's structure and ground state.", "The gap of a halide in r²SCAN+rVV10 is typically 25 to 35% too narrow, by our tests."], "structure": {"cell": {"a": 4.32, "c": 18.42}, "sites": [["Na", "2a", 0, 0, 0], ["Ga", "4e", 0, 0, 0.3361], ["Br", "2b", 0, 0, 0.5], ["Br", "4e", 0, 0, 0.1559]], "relaxed_in": "r²SCAN+rVV10", "starting_structure": "a calculated one from the Alexandria database"}, "values": {"sites": {"Na": {"Vzz_1e21_V_per_m2": -0.59, "asymmetry": 0.0, "isotope": "23Na", "quadrupole_coupling_size_MHz": 1.49, "highest_NQR_line_MHz": 0.744}, "Ga": {"Vzz_1e21_V_per_m2": 1.08, "asymmetry": 0.0, "isotope": "69Ga", "quadrupole_coupling_size_MHz": 4.46, "highest_NQR_line_MHz": 2.23}, "Br1": {"Vzz_1e21_V_per_m2": 8.29, "asymmetry": 0.0, "Vzz_axis": "along c (towards a neighbouring Ga)", "isotope": "79Br", "quadrupole_coupling_size_MHz": 61.9, "highest_NQR_line_MHz": 31.0}, "Br2": {"Vzz_1e21_V_per_m2": -4.97, "asymmetry": 0.0, "Vzz_axis": "along c (towards a neighbouring Na)", "isotope": "79Br", "quadrupole_coupling_size_MHz": 37.1, "highest_NQR_line_MHz": 18.5}}}, "ground_state": {"method": "r²SCAN+rVV10", "program": "dft", "energy_above_hull_meV_per_atom": 147, "magnetic_order": "none"}, "notes_on_the_results": {"notes": ["By Löwdin's projections, Br1's p orbital along the axis of Vzz holds 1.73 electrons, and the two across it 1.91 each on average; Br2's p orbital along the axis of Vzz holds 1.85 electrons, and the two across it 1.75 each on average. These counts move charge from anions to cations, so they compare only between sites with like neighbours, and to about 0.03 electron. In our tests an imbalance of under 0.2 electron followed the gradient poorly."]}, "run_times": {"this_property": ["r²SCAN+rVV10 single point with electric field gradients (6 atoms, 243 k-points): 8 s on 4 vCPUs (Intel Xeon).", "r²SCAN+rVV10 single point (6 atoms, 243 k-points): 8 s on 4 vCPUs (Intel Xeon).", "Together these used 64 vCPU-seconds."]}}